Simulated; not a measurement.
{"formula": "C15H11Br2MnN3", "space_group": "C2/c", "property": "effective masses", "method": {"name": "r²SCAN+rVV10 without spin–orbit coupling or phonons, as the bare bands' conductivity masses, averaged over each edge's carriers at 300 K", "program": "The DFT code and BoltzTraP2 26.3.1"}, "notes": ["A carrier's mass is the harmonic mean over directions.", "The distance to the next band is the least at one k-point, among the states within 0.1 eV of the edge.", "The moments are held in their order, which a real crystal may have lost at 300 K. Another order, even of nearly the same energy, can halve or double a heavy mass.", "Values are capped at 50 mₑ. A heavier mass is only rough, and the interpolation's noise can make it far too light.", "Coordinates of k are in the reciprocal axes of the conventional cell.", "The remaining notes are on the crystal's structure and ground state.", "Without a U, the gap in r²SCAN+rVV10 of a compound with moments on an open d shell can be several times too narrow.", "r²SCAN+rVV10 can choose the wrong magnetic order, or give one to a crystal that really has none."], "caution": "Some of these results are doubtful; see the notes after them.", "values": {"electron_mass_mₑ": 13, "electron_masses_by_direction_mₑ": {"along b": 6.8, "along a": 15, "normal to the ab plane": "over 50"}, "electron_density_of_states_mass_mₑ": 7.1, "effective_density_of_conduction_states_at_300_K_per_cm3": 4.7e+20, "conduction_bottom_at": "zone-boundary point k = (1, 0, 0)", "distance_to_the_next_conduction_band_of_its_spin_eV": 0.15, "hole_mass_mₑ": "over 50", "hole_masses_by_direction_mₑ": {"at 2° from a": "over 50", "along b": "over 50", "at 2° from the normal to the ab plane": "over 50"}, "hole_density_of_states_mass_mₑ": 22, "effective_density_of_valence_states_at_300_K_per_cm3": 2.5e+21, "valence_top_at": "zone-boundary point k = (1, 0, 0)", "distance_to_the_next_valence_band_of_its_spin_eV": 0.82}, "structure": {"cell": {"a": 16.834, "b": 9.374, "c": 11.434, "beta": 127.38}, "sites": [["Mn", "4e", 0, 0.2458, 0.25], ["C", "4e", 0, 0.72, 0.25], ["C", "8f", 0.0496, 0.0574, 0.7105], ["C", "8f", 0.0499, 0.206, 0.707], ["C", "8f", 0.1019, 0.0348, 0.1724], ["C", "8f", 0.1362, 0.2672, 0.149], ["C", "8f", 0.1575, 0.0181, 0.6289], ["C", "8f", 0.1938, 0.2226, 0.1062], ["C", "8f", 0.2048, 0.0775, 0.0966], ["N", "4e", 0, 0.0131, 0.25], ["N", "8f", 0.0919, 0.176, 0.1819], ["H", "4e", 0, 0.6045, 0.25], ["H", "8f", 0.087, 0.2633, 0.6703], ["H", "8f", 0.124, 0.3798, 0.1551], ["H", "8f", 0.1633, 0.1317, 0.6182], ["H", "8f", 0.2275, 0.3019, 0.08], ["H", "8f", 0.2493, 0.0369, 0.0642], ["Br", "8f", 0.1251, 0.3901, 0.4733]], "relaxed_in": "r²SCAN+rVV10", "starting_structure": "a measured one from the Crystallography Open Database"}, "ground_state": {"method": "r²SCAN+rVV10", "program": "dft", "energy_above_hull_meV_per_atom": 187, "magnetic_order": "antiferromagnetic", "kind_of_order_is_decided_in_this_method": false}, "notes_on_the_results": {"notes": ["Electrons, whose edge lies at the zone-boundary point k = (1, 0, 0): 6.81 mₑ along b, 15.1 along a and 57 normal to the ab plane, with a harmonic mean of 13.0. Their density-of-states mass, with all bands and valleys, is 7.07 mₑ. At the edge's own wavevector, the next band of its spin lies 0.23 eV higher. Among the states within 0.1 eV of the edge, that vertical distance falls to about 0.15 eV.", "Holes, whose edge lies at the zone-boundary point k = (1, 0, 0): 2200 mₑ at 2° from a, 5000 along b and 6000 at 2° from the normal to the ab plane, with a harmonic mean of 3700. Their density-of-states mass, with all bands and valleys, is 21.6 mₑ. At the edge's own wavevector, the next band of its spin lies 0.85 eV lower. Among the states within 0.1 eV of the edge, that vertical distance falls to about 0.82 eV.", "The gap of these bands, 1.32 eV, is well under HSE06's, 2.78, so their edges may be other states than the real ones, or have other shapes.", "The remaining notes are on the crystal's structure and ground state.", "Its volume ends 5% smaller than in the measured structure from which it began. The calculation leaves out thermal and zero-point expansion.", "The magnetic order is undecided, since the lowest states are too close to rank with confidence.", "The gap depends on the order: in r²SCAN+rVV10 and on the same k-points, another state, with a net moment of 5.0 μB per formula unit, has a gap that is 0.09 eV narrower."], "on_the_method": {"known_error": "We have no test on magnets or on crystals of molecules or on bands as narrow as its electrons' and holes', whose masses depend strongly on the functional, and whose real carriers often hop as small polarons."}}, "run_times": {"this_property": ["r²SCAN+rVV10 single point with band energies, 5 runs (64 atoms, 60 k-points, spin-polarised): from 51 s (bands at 1 k-point) to 15 min (bands at 320 k-points) on 16 vCPUs, summing to 31 min.", "BoltzTraP2, band interpolation and Boltzmann transport (64 atoms, 10 bands, 103 irreducible k-points): 3 s on 4 vCPUs (Intel Xeon).", "Together these used 8.2 vCPU-hours."]}}